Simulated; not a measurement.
{"formula": "AuCrS2", "space_group": "R3m", "property": "band gap and magnetic moments under pressure", "method": {"name": "r²SCAN, from cells of slightly less and more volume with the shape and atoms relaxed, at 0 K", "program": "dft", "known_error": "In our tests of r²SCAN on nine mostly stiff crystals without moments, the gap's dE/d ln V was on average 1.0 eV from the measured one and its dE/dP 7 meV per GPa, though a soft crystal's error per GPa can be many times that, and those tests say nothing of a magnet's slopes."}, "notes": ["The slopes leave out spin–orbit coupling, which can change them.", "The remaining notes are on the crystal's structure and ground state.", "A real form can lie above another if it is made at high pressure or temperature. DFT can also misrank two forms, as r²SCAN puts rutile above anatase, and hcp Co above bcc.", "With spin–orbit coupling a gap in r²SCAN is usually too narrow, so it needn't be nearer the real one than the gap without.", "r²SCAN can choose the wrong magnetic order, or give one to a crystal that really has none."], "caution": "Some of these results are doubtful; see the notes after them.", "values": {"gap_slope_with_pressure_meV_per_GPa": null, "gap_slope_with_log_volume_eV": null, "least_direct_gap_slope_with_log_volume_eV": -0.91, "log_moment_slope_with_log_volume": 0.5, "hydrostatic_bulk_modulus_GPa": 88.5}, "structure": {"cell": {"a": 3.523, "c": 20.224}, "sites": [["Au", "3a", 0, 0, 0], ["Cr", "3a", 0, 0, 0.1577], ["S", "3a", 0, 0, 0.4248], ["S", "3a", 0, 0, 0.886]], "relaxed_in": "r²SCAN", "starting_structure": "a guess, made by putting other elements into another crystal's structure, and relaxing or resizing it with learned potentials"}, "ground_state": {"method": "r²SCAN", "program": "dft", "energy_above_hull_meV_per_atom": 176, "band_gap_eV": 1.13, "band_gap_with_spin_orbit_eV": 1.01, "magnetic_order": "antiferromagnetic"}, "notes_on_the_results": {"notes": ["With 2% less and more volume (steps of 0.02 in ln V), and the shape and atoms relaxed, in the same magnetic order, the pressure changes by +1.85 and −1.69 GPa, which is a bulk modulus of 88.5 GPa. Each 1% of volume changes a by 0.42% and c by 0.15%.", "The r²SCAN gap changes by −32 meV when squeezed and by +24 meV when stretched. Those make no single slope. The squeezed side alone gives a dE/d ln V of 1.60 eV and the stretched side 1.19, and neither counts as a result.", "The least direct gap changes by +16 meV when squeezed and by −20 meV when stretched, so its dE/d ln V is −0.91 eV and its dE/dP is 10.3 meV per GPa.", "The integral of the spin density's size, which is 0.84 μB per atom, changes by −0.99% when squeezed and by +1.01% when stretched, so d ln m/d ln V is 0.50.", "A small strain leads to a lower energy, so the structure may be unstable, and these results are for it with its symmetry kept.", "A slope of under 1 eV in the volume is within the method's error, so even its sign is unsure.", "The remaining notes are on the crystal's structure and ground state.", "The crystal lies 176 meV per atom above another structure of this formula, a measured one (COD 1510099) in space group R-3m.", "Without a U, the gap in r²SCAN of a compound with moments on an open d shell can be several times too narrow."]}, "run_times": {"this_property": ["r²SCAN relaxation in a fixed cell, 5 runs (8 atoms, 289 k-points, spin-polarised): from 6 s (1 step) to 12 s (3 steps) on 16 vCPUs (AMD EPYC), summing to 49 s.", "r²SCAN single point with band energies, 3 runs (8 atoms, 289 k-points, spin-polarised): from 13 s (bands at 23 k-points) to 18 s (bands at 42 k-points) on 4 vCPUs (AMD EPYC), summing to 44 s.", "Together these used 16 vCPU-minutes."]}}